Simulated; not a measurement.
{"formula": "Ti2CrRh", "space_group": "P4/mmm", "property": "magnetocrystalline anisotropy and orbital moments", "method": {"name": "r²SCAN with spin–orbit coupling, in the projected form, by second variation, summed by tetrahedra", "program": "dft", "known_error": "On 20 ferromagnetic metals in our tests, given their measured structures and orders, it had the measured easy direction for 16 and the anisotropy constant within a factor of two for 10, but another order can reverse its sign. r²SCAN has no unique form for spins that can tilt. On 60 random magnets with small cells, in the DFT code but with smearing, older PAW data and coarser k-meshes, the spin–orbit part in its multicollinear form, which we trust less, differed from the projected form's by a median of 21%, and had the other sign for 6. In the projected form, second variation came within 10% of self-consistent runs for 56 of the 58 of those that had both."}, "notes": ["The anisotropy is for 0 K, and includes the dipolar energy. We haven't tested the orbital moments against measurements.", "The remaining notes are on the crystal's structure and ground state.", "r²SCAN puts the magnetic metals Cr, Fe and Co too low in energy beside many of their compounds, so one that has been made can seem unstable, most of all where that element is among its competing phases.", "r²SCAN can give a metal moments that are too large, or that the real one lacks, and can choose the wrong order."], "caution": "The crystal's structure or ground state is in some doubt; see the notes after the results.", "values": {"anisotropy_constant_MJ_per_m3": 0.17, "anisotropy_energy_meV_per_magnetic_atom": 0.062, "easy_axis": "c", "direction_is_clear_of_the_k_point_error": true, "spin_magnetisation_T": 0.18, "orbital_moments_μB": {"spins along c": {"Ti": -0.01, "Cr": -0.002, "Rh": 0.008}, "spins along a": {"Ti": -0.005, "Cr": -0.005, "Rh": 0.009}}}, "structure": {"cell": {"a": 4.362, "c": 3.029}, "sites": [["Ti", "2e", 0, 0.5, 0.5], ["Cr", "1a", 0, 0, 0], ["Rh", "1c", 0.5, 0.5, 0]], "relaxed_in": "r²SCAN", "starting_structure": "a calculated one from the Alexandria database"}, "ground_state": {"method": "r²SCAN", "program": "dft", "energy_above_hull_meV_per_atom": 65, "magnetic_order": "ferromagnetic"}, "notes_on_the_results": {"notes": ["Spin–orbit coupling is added to the collinear state by second variation. In r²SCAN the spin moments within atomic spheres are Ti −0.40, Cr 1.72, Rh 0.09 μB. The magnetic atoms are taken to be those of Cr.", "The easy axis is c. Spins at right angles to it, along a, cost 0.062 meV per magnetic atom more, so K = 0.174 MJ/m³, to within about 0.024 from the k-points and how they are summed.", "In meV per magnetic atom, the energy along a less that along c is made of +0.0374 from spin–orbit coupling in second variation with smearing, +0.0114 from removing the smearing and +0.0136 from the dipolar fields between the atoms (without a sample's shape). Half the change in each element's spin–orbit energy is Ti +0.0088, Cr −0.0401, Rh +0.0609. That splits what two elements cause together equally between them, and would add up to the first part if second order were exact.", "Orbital moments are means over a site's atoms, projected on orthogonalised (Löwdin) atomic orbitals, in second variation, and positive where parallel to the atom's spin.", "The anisotropy field 2|K|/M would be 2.43 T and the hardness 2.60, but no field, magnetic hardness or energy product is given as a value where μ₀M is under 0.2 T.", "The dipolar part is summed over the spin density of the run without spin–orbit coupling. It leaves out each atom's field on itself, taking an atom to be all the points that lie nearest to it.", "In its projected form, r²SCAN sees the spin density only along the direction that is being tested, so a tilt of the spins away from that direction has no exchange field.", "The finest k-mesh has 5,488 points. The directions' energies are summed on it by tetrahedra, which have no smearing but converge more slowly with the k-mesh. The density, the spin and orbital moments and the elements' shares have a Gaussian smearing of 0.1 eV. The PAW data and the cutoff, of 528 eV, are the defaults of the DFT code.", "The remaining notes are on the crystal's structure and ground state.", "Another structure of this formula, one from OQMD in space group P4/mmm too but with its atoms arranged differently, lies 34 meV per atom below the crystal."]}, "run_times": {"this_property": ["r²SCAN single point (4 atoms, 686 k-points, spin-polarised): 9 s on 4 vCPUs (Intel Xeon).", "NumPy and SciPy, dipolar sum over the spin density: 1 s on 4 vCPUs (Intel Xeon).", "r²SCAN single point with force-theorem magnetic anisotropy, continued from the converged state (4 atoms, 686 k-points, 5,488-point k-mesh for the non-self-consistent bands, spin-polarised): 60 s on 4 vCPUs (Intel Xeon).", "Together these used 4.7 vCPU-minutes."]}}